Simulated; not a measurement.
{"formula": "PtS2", "space_group": "P-3m1", "property": "phonon-limited carrier mobility", "of": {"carriers": "electrons"}, "method": {"name": "Iterated Boltzmann equation with all phonons and electron–phonon matrix elements in PBEsol at the structure given, dipoles and quadrupoles included, on bands that our own script fitted to HSE06's, with spin–orbit coupling in the bands but not in the permittivities", "program": "ABINIT 10.8.3, and our DFT code for HSE06's bands", "known_error": "It leaves out defects, dopants and two-phonon scattering, and in our tests on ten mobilities it gave 0.7 to 3.2 times the measured value, and typically 1.7 times. None of those ten was across layers, where GaSe's electrons got 5 to 6.5 times their measured mobility."}, "notes": ["The conductivity mass is the harmonic mean over three axes.", "Values without an axis are means over directions.", "The phonon that bends the layers is hard to interpolate, and our own script may have corrected it, which moved that phonon by 15 to 27% in two tests.", "The acoustic phonons' share is that of the resistivity's mean over directions, on the coarser mesh of wavevectors."], "caution": "Some of these results are doubtful; see the notes after them.", "values": {"drift_mobility_300K_cm2_per_V_s": 510, "drift_mobility_by_axis_300K_cm2_per_V_s": {"a": 520, "c": 490}, "weighted_mobility_300K_cm2_per_V_s": 840, "diffusion_coefficient_300K_cm2_per_s": 13, "momentum_relaxation_time_300K_fs": 120, "acoustic_branches_share_of_resistance_to_nearest_5_percent": 40, "conductivity_mass_300K_in_electron_masses": 0.41, "conductivity_mass_by_axis_300K_in_electron_masses": {"a": 0.38, "c": 0.46}, "density_of_states_mass_of_all_valleys_300K_in_electron_masses": 1.4, "effective_density_of_states_300K_1e19_per_cm3": 4.1, "modelled_seebeck_coefficient_at_1e18_per_cm3_300K_microvolt_per_K": -450, "modelled_highest_power_factor_300K_microwatt_per_cm_K2": 59, "electronic_permittivity": 13.8, "static_permittivity": 14.9, "highest_phonon_energy_meV": 44}, "structure": {"cell": {"a": 3.552, "c": 5.127}, "sites": [["Pt", "1a", 0, 0, 0], ["S", "2d", "1/3", "2/3", 0.2391]], "relaxed_in": "r²SCAN+rVV10", "starting_structure": "a measured one from the Crystallography Open Database"}, "ground_state": {"method": "r²SCAN+rVV10", "program": "our DFT code", "energy_above_hull_meV_per_atom": 0, "magnetic_order": "none"}, "notes_on_the_results": {"notes": ["The power factor isn't converged with the carriers' mesh of wavevectors.", "Of the electrons, 97% lie in six valleys near k = (0, 0.28, 0.3) in the cell's reciprocal vectors and 3% in two valleys at K (114 meV further from the gap). HSE06 can misplace one valley against another by 0.1 eV, which could change the mobility severalfold. The valleys' places and number are PBEsol's.", "The permittivities are PBEsol's, with its gap widened by 0.74 eV, as much as HSE06 widens it between PBEsol's edges. 1/ε∞ − 1/ε₀, together with the polar phonons' energy, sets how strongly those of long wavelength scatter. At shorter wavelengths the scattering keeps more of PBEsol's own screening.", "The Seebeck coefficient and the power factor are from a model with these carriers alone, in which the conductivity is a power of the energy, fitted to the Boltzmann equation's solution. The power factor is the highest within the doping that the model covers, at about 3 × 10¹⁹ per cm³. The model leaves out scattering by dopants, screening by their carriers, and phonon drag. In our tests on 19 samples of seven crystals, within the doping that it covers, it gave 0.3 to 1.4 times the measured Seebeck coefficients, and typically 0.8 times. It gave 1.2 to 6 times four measured power factors. With a third as many wavevectors the power factor is 32% higher, so it isn't converged and is probably too high.", "With PBEsol's own bands (conductivity mass 0.34 mₑ) and electronic permittivity (17.4), the mobility would be about 1.6 times as high. With a third as many wavevectors for the carriers, the mobility is 3% higher. That is for the mean. The coarser mesh gives 570 in the basal plane and 450 along c.", "The remaining notes are on the crystal's structure and ground state.", "At its size, the gap in r²SCAN+rVV10 is typically 20 to 40% too narrow, by our tests, and can be under half the real one."]}, "run_times": {"this_property": ["ABINIT, PBEsol search for band valleys with its ground state (3 atoms, bands with spin–orbit coupling): 3.0 min on 32 vCPUs (AMD EPYC).", "ABINIT, PBEsol DFPT electron–phonon coupling with its ground state and iterative Boltzmann mobilities (3 atoms, 75-point q-mesh, k-meshes up to 42×42×22 near the band edge, bands with spin–orbit coupling): 53 min on 60 vCPUs (AMD EPYC)."]}}